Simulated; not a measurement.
{"material": "amorphous Si₄₃H₃₆N₂₁ at 2.066 g/cm³", "nominal_atomic_percent": {"H": 36.0, "N": 21.0, "Si": 43.0}, "how_its_cells_were_made": "Learned potentials (NEPs) cooled 6 melts of about 133 atoms (starting temperature 2800 to 3300 K) at 6.1 to 120 K/ps, at the stated density. Of several coolings of each, the amorphous one of lowest energy was annealed by the learned potential PET-MAD. The amorphous ones were 4 from NEP89 and 2 from the NEP fitted to PBEsol. VASP, in r²SCAN+rVV10 without spin, then relaxed each glass's atoms at 0 K. Springs hindered gas molecules from forming while it was hot. The density is an input. So fast a quench leaves far more dangling bonds than a real film has, and the composition may really crystallise or unmix.", "cell": "Number 3 of 6. One cell's values scatter about the glass's.", "atoms_in_the_cell": {"H": 48, "N": 28, "Si": 57}, "structure": {"method": "A learned potential's quench, last relaxed in r²SCAN+rVV10 by our DFT code.", "cubic_cell_side_angstrom": 11.795, "positions_angstrom": {"H": [[11.43, 9.91, 0.46], [11.09, 1.98, 0.98], [7.12, 4.4, 3.0], [9.62, 5.61, 6.11], [10.73, 4.17, 3.86], [6.62, 9.96, 8.27], [6.25, 7.8, 8.23], [9.19, 7.98, 4.32], [4.58, 1.68, 6.71], [5.07, 3.68, 5.96], [0.22, 6.04, 4.44], [10.06, 9.11, 2.6], [7.82, 7.29, 3.0], [4.4, 8.18, 6.43], [7.45, 8.93, 6.53], [2.0, 5.83, 11.53], [8.91, 11.05, 11.74], [3.19, 4.98, 7.95], [10.11, 0.97, 11.24], [9.03, 8.32, 0.76], [7.56, 0.47, 4.93], [1.22, 6.09, 9.37], [4.25, 7.16, 8.62], [10.61, 11.43, 2.23], [5.23, 5.79, 6.01], [6.78, 3.77, 6.95], [0.87, 3.06, 8.43], [10.34, 7.25, 5.26], [6.28, 5.76, 9.59], [1.46, 7.6, 10.64], [11.11, 7.58, 11.53], [6.84, 6.35, 0.67], [2.25, 6.57, 5.61], [7.07, 1.06, 10.95], [7.44, 4.98, 5.34], [9.37, 1.49, 1.37], [0.11, 4.58, 10.59], [4.74, 4.42, 11.75], [9.02, 5.73, 1.52], [4.37, 5.56, 9.97], [7.77, 4.21, 0.09], [3.21, 11.48, 10.31], [9.04, 3.66, 2.28], [7.5, 11.17, 6.78], [9.5, 3.3, 10.8], [11.21, 11.36, 9.64], [11.51, 7.7, 2.99], [6.23, 9.43, 10.27]], "N": [[4.09, 9.8, 8.47], [7.73, 2.55, 8.98], [9.63, 4.67, 8.57], [0.55, 1.18, 6.71], [9.45, 9.1, 10.11], [9.71, 10.77, 4.64], [10.53, 3.27, 6.37], [4.98, 3.26, 8.8], [2.58, 3.68, 10.17], [9.5, 1.86, 4.05], [11.5, 8.14, 8.45], [8.37, 11.57, 9.21], [5.64, 0.53, 8.71], [1.45, 10.68, 8.39], [6.8, 9.94, 10.94], [9.74, 8.06, 5.16], [10.49, 1.97, 8.86], [0.77, 1.65, 10.64], [2.78, 1.37, 8.44], [0.14, 9.49, 6.08], [7.01, 5.25, 9.11], [1.29, 3.59, 0.89], [2.02, 7.99, 7.67], [8.89, 6.4, 10.81], [0.25, 5.63, 7.01], [9.66, 9.86, 7.38], [9.5, 0.75, 6.67], [8.79, 7.28, 8.15]], "Si": [[8.75, 11.29, 7.57], [3.78, 4.44, 9.22], [7.45, 10.9, 2.36], [2.91, 11.1, 5.44], [4.48, 9.78, 2.04], [2.2, 3.63, 4.49], [5.02, 1.12, 4.13], [6.55, 7.5, 3.76], [4.5, 3.34, 4.65], [1.17, 5.57, 5.49], [9.68, 7.87, 11.3], [3.73, 8.23, 7.76], [8.1, 5.62, 0.36], [4.55, 3.44, 1.06], [6.04, 10.67, 0.51], [1.26, 11.73, 3.83], [10.78, 1.77, 7.2], [1.45, 4.5, 11.22], [1.08, 8.27, 2.87], [9.34, 3.13, 9.34], [5.45, 10.76, 7.92], [4.47, 1.71, 8.18], [1.69, 0.14, 1.61], [9.85, 8.59, 8.51], [10.25, 9.57, 5.76], [2.3, 8.71, 11.14], [9.66, 10.5, 2.9], [0.87, 1.78, 5.04], [6.62, 6.17, 5.64], [1.27, 9.64, 4.79], [4.92, 6.51, 2.49], [11.06, 0.94, 10.11], [5.21, 11.05, 5.55], [7.16, 1.0, 9.48], [2.59, 6.53, 2.43], [0.71, 1.99, 0.58], [2.42, 4.12, 2.11], [6.69, 1.31, 2.51], [9.03, 0.53, 5.04], [10.71, 2.92, 4.66], [1.02, 9.77, 0.99], [5.64, 4.33, 2.84], [1.74, 2.39, 9.4], [5.26, 1.2, 0.68], [8.77, 2.23, 2.51], [7.35, 7.64, 7.24], [2.79, 10.31, 9.51], [8.6, 5.93, 9.18], [8.41, 10.41, 10.51], [1.87, 0.27, 7.36], [6.61, 3.73, 8.42], [0.81, 6.82, 8.17], [6.03, 9.73, 3.8], [3.87, 0.24, 2.26], [10.45, 4.84, 7.04], [3.84, 7.82, 0.89], [0.81, 9.24, 7.65]]}}, "density": {"method": "It's an input.", "g_per_cm3": 2.07}, "pressure": {"method": "The static pressure at that density, in r²SCAN+rVV10 by our DFT code.", "known_error": "It was within 1.5 GPa of VASP's in 19 films. It depends on the quench, and isn't a prediction of a deposited film's stress.", "gpa": 2.3}, "thermal_conductivity": {"method": "Calculated by the harmonic theory of Allen and Feldman, in r²SCAN+rVV10 without spin, by our plane-wave PAW DFT code. That relaxed the cell's atoms again at its volume, to 0.003 eV/Å, and found its force constants by perturbation theory, at 500 eV and the k-point (¼, ¼, ¼). They were interpolated to 4×4×4 wavevectors, with the long-ranged forces of the Born charges. A mode's diffusivity sums its couplings to the others by the heat flux, and we gave that sum's delta function a Gaussian's standard deviation of 1.5 meV, which is four spacings of the lower half of the modes. The modes have Bose–Einstein statistics, and the structure is frozen at every temperature. Anharmonicity, the long free paths of sound waves, any electrons' heat and a film's interfaces are left out.", "known_error": "It failed its check, and can read far too low. For 17 films of silicon nitride, silicon and carbon at room temperature, it gave a median 0.7 of the measured value, and 0.4 to 1.0 for eight in ten. It told them apart no better than one constant does. Hydrogenated silicon came out at a third of the measured value, and a bulk diamond-like carbon at under a tenth. Three carbon films read 0.8 to 1.5 at room temperature, and 0.4 to 0.9 at 100 K.", "at_300_k_w_per_m_k": 0.581, "along_x_y_and_z_at_300_k_w_per_m_k": [0.575, 0.702, 0.465], "by_temperature_w_per_m_k": {"100 K": 0.308, "150 K": 0.414, "200 K": 0.487, "250 K": 0.541, "300 K": 0.581, "400 K": 0.636, "500 K": 0.669, "600 K": 0.691}}, "dielectric_response": {"method": "Perturbation theory in r²SCAN+rVV10 by our DFT code, on a shifted 2×2×2 mesh, with the ions' part from the harmonic modes at Γ. One soft mode can dominate that part in a cell.", "known_error": "These weren't checked against measurements, and defect levels in a quenched cell's gap can inflate them. In 16 cells the electronic constant was a median 7% above that of a method in VASP, and the static one 11%.", "electronic_dielectric_constant": 5.64, "static_dielectric_constant": 7.77, "mean_born_charges_e": {"H": -0.42, "N": -2.62, "Si": 1.64}}, "run_times": ["r²SCAN+rVV10 relaxation, perturbation theory with a field and Allen–Feldman sums in our DFT code (133 atoms): 1,981 s on 16 vCPUs (AMD EPYC)."]}